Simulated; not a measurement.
{"formula": "Sc6GaP2S3", "space_group": "C2/m", "property": "orbital make-up of the electronic states", "method": {"name": "r²SCAN, with Löwdin's projections of the states", "program": "our DFT code", "known_error": "In our tests on 61 crystals, our DFT code and VASP agreed within 0.05 eV on a centre and 1 point on a share nine times in ten, but another choice of orbitals often changes a share by 10 to 60% of itself, and typically moves a centre by 0.1 eV, or by 0.3 for an early metal's d and 0.7 for a metal's p."}, "notes": ["Our DFT code projects the states on free atoms' orbitals, made orthogonal by Löwdin's method, and our own script averages over energy, so counts and shares are approximate.", "A shell's centre is the mean energy of the middle 80% of its filled states, over all its element's atoms, and its marks are the means around their 10% and 90% points. Its count includes its share of the bonds, so a formally empty shell has one too.", "Energies are from the Fermi level, and states are counted down to −17 eV. A shell may have gaps between its marks, so its centre is a mean and needn't be a level. Weight in a distant band can pull a mark far out, and the centre too.", "Densities of states are of both spins, and are converged to about 5%, except beside narrow peaks and in dips. Those at the Fermi level are averaged over about 0.1 eV, so beside a steep edge they take in its tail.", "The rest of the states lies in shells that aren't named, such as most elements' outer s, or in no orbital, as between the atoms. Most metals' empty p shells aren't projected on, so their neighbours' counts and shares take in part of that weight.", "The d shell of Sc is wide enough to take in part of the neighbours' states, so its weight in the filled states and at the Fermi level can be too high."], "structure": {"cell": {"a": 16.427, "b": 3.695, "c": 7.602, "beta": 103.89}, "sites": [["Sc", "4i", 0.1671, 0, 0.0884], ["Sc", "4i", 0.1706, 0, 0.5772], ["Sc", "4i", 0.4995, 0, 0.743], ["Ga", "2a", 0, 0, 0], ["P", "4i", 0.3336, 0, 0.6665], ["S", "2c", 0, 0, 0.5], ["S", "4i", 0.3318, 0, 0.169]], "relaxed_in": "r²SCAN", "starting_structure": "a calculated one from the Alexandria database"}, "values": {"filled_shells": {"Sc 3d": {"electrons_per_atom": 1.9, "centre_eV": -3.08, "lower_mark_eV": null, "upper_mark_eV": -0.5}, "Ga 4s": {"electrons_per_atom": 1.3, "centre_eV": -6.29, "lower_mark_eV": -7.3, "upper_mark_eV": -4.6}, "Ga 4p": {"electrons_per_atom": 2.6, "centre_eV": -1.51, "lower_mark_eV": -5.1, "upper_mark_eV": -0.5}, "P 3p": {"electrons_per_atom": 4.1, "centre_eV": -3.4, "lower_mark_eV": -5.1, "upper_mark_eV": -2.4}, "S 3p": {"electrons_per_atom": 4.8, "centre_eV": -5.07, "lower_mark_eV": -6.2, "upper_mark_eV": -3.8}}, "states_at_the_fermi_level_per_eV_per_atom": 0.27, "mean_states_per_eV_per_atom_in_ranges_from_the_fermi_level": {"−1.5 to 0 eV": 0.36, "−0.3 to 0 eV": 0.25, "0 to 0.3 eV": 0.34, "0 to 1.5 eV": 0.58}, "shares_at_the_fermi_level_percent": {"Sc 3d": 76, "Ga 4p": 10, "S 3p": 5, "P 3p": 4, "the rest": 6}, "states_at_the_fermi_level_per_eV_per_atom_of_its_element": {"Sc 3d": 0.41, "Ga 4s": 0.003, "Ga 4p": 0.34, "P 3p": 0.058, "S 3p": 0.051}}, "ground_state": {"method": "r²SCAN", "program": "our DFT code", "energy_above_hull_meV_per_atom": 45, "magnetic_order": "none"}, "notes_on_the_results": {"notes": ["Part of Sc 3d lies far down, among the s bands, which pull its lower mark down to −8.2 eV, so that isn't given as a value.", "Within 1.5 eV of the Fermi level the density of states, per eV and atom and averaged over about 0.1 eV, is highest (1.03) at the upper end of that range. Within 1.5 eV of the Fermi level it is lowest (0.15) at the lower end of that range."]}, "run_times": {"this_property": ["Our DFT code, r²SCAN single point with density of states (12 atoms, 500 k-points, 2,916-point k-mesh for the density of states): 69 s on 16 vCPUs (AMD EPYC)."]}}